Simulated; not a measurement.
{"formula": "V8CN2", "space_group": "C2/m", "property": "electric field gradients and quadrupole couplings", "method": {"name": "r²SCAN", "program": "dft", "known_error": "In our tests on 74 crystals, 83 quadrupole couplings of various elements lay typically 10% from the measured ones, and within 25% four times in five, though small ones can be far off."}, "notes": ["The gradients are for atoms at rest. Vzz is the tensor's principal value of largest size. A coupling is the size of eQVzz/h, for the isotope's tabulated quadrupole moment Q (Stone, IAEA, INDC(NDS)-0833, 2021). A site's number counts its element's sites in the structure's order."], "caution": "Some of these results are doubtful; see the notes after them.", "values": {"sites": {"V1": {"Vzz_1e21_V_per_m2": -7.19, "asymmetry": 0.52, "Vzz_axis": "towards a neighbouring C", "isotope": "51V", "quadrupole_coupling_size_MHz": 9.04, "highest_NQR_line_MHz": 1.88}, "V2": {"Vzz_1e21_V_per_m2": -3.11, "asymmetry": 0.63, "Vzz_axis": "along a (towards a neighbouring N)", "isotope": "51V", "quadrupole_coupling_size_MHz": 3.91, "highest_NQR_line_MHz": 0.803}, "V3": {"Vzz_1e21_V_per_m2": -6.81, "asymmetry": 0.54, "Vzz_axis": "at 15° to its shortest bond (to N)", "isotope": "51V", "quadrupole_coupling_size_MHz": 8.56, "highest_NQR_line_MHz": 1.78}, "C": {"Vzz_1e21_V_per_m2": -0.71, "asymmetry": 0.16}, "N": {"Vzz_1e21_V_per_m2": 2.08, "asymmetry": 0.85, "isotope": "14N", "quadrupole_coupling_size_MHz": 1.03, "highest_NQR_line_MHz": 0.991}}}, "structure": {"cell": {"a": 8.763, "b": 6.69, "c": 4.217, "beta": 92.44}, "sites": [["V", "4i", 0.1623, 0, 0.707], ["V", "4i", 0.385, 0, 0.2392], ["V", "8j", 0.1188, 0.2124, 0.2375], ["C", "2a", 0, 0, 0], ["N", "4i", 0.3867, 0, 0.7379]], "relaxed_in": "r²SCAN", "starting_structure": "a calculated one from the Alexandria database"}, "ground_state": {"method": "r²SCAN", "program": "dft", "energy_above_hull_meV_per_atom": 84, "magnetic_order": "none"}, "notes_on_the_results": {"notes": ["By Löwdin's projections, V1's d orbitals hold 3.96 electrons, and dxy + dx²−y² − (dxz + dyz)/2 − dz² is +0.05, with z along the axis of Vzz; V2's d orbitals hold 3.87 electrons, and dxy + dx²−y² − (dxz + dyz)/2 − dz² is +0.01, with z along the axis of Vzz; V3's d orbitals hold 3.91 electrons, and dxy + dx²−y² − (dxz + dyz)/2 − dz² is +0.04, with z along the axis of Vzz. These counts move charge from anions to cations, so they compare only between sites with like neighbours, and to about 0.03 electron. A positive imbalance makes Vzz more positive, but uneven p orbitals, which aren't counted, often outweigh it.", "At C and N, a coarser mesh of k-points may change the gradient by up to a quarter, or by 0.04 × 10²¹ V/m² where it is small.", "Where the asymmetry is near 1, Vzz's sign and axis say little."]}, "run_times": {"this_property": ["r²SCAN single point with electric field gradients, 2 runs (11 atoms): 11 s (720 k-points) and 35 s (1,536 k-points) on 16 vCPUs (Intel Xeon).", "r²SCAN single point (11 atoms, 720 k-points): 12 s on 16 vCPUs (AMD EPYC).", "Together these used 15 vCPU-minutes."]}}